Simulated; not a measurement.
{"formula": "BaTiSi3O9", "space_group": "P-6c2", "property": "the elastic constants, and the bulk, shear and Young's moduli", "method": {"name": "small strains, starting from the crystal as relaxed in rev-vdW-DF2", "program": "VASP 6.6.1", "run_in": "rev-vdW-DF2", "as_run": ["VASP strained the relaxed crystal, in rev-vdW-DF2."], "in_general": "The cell is strained slightly along each independent direction, its atoms are relaxed, and the elastic constants are read from the stresses, in the ground state's own method and magnetic order. The moduli are Hill's means for a dense polycrystal at 0 K. They say how a perfect crystal gives at first, and nothing of when it yields or breaks. Our DFT code, VASP or ABINIT gives the forces and stresses, and our own scripts fit the constants to them. Outside our DFT code they also relax the atoms, and they correct VASP's stress for its cutoff."}, "notes": ["VASP strained the relaxed crystal, in rev-vdW-DF2."], "values": {"bulk_modulus_in_GPa": 114, "shear_modulus_in_GPa": 57, "Young's_modulus_in_GPa": 147}, "structure": {"cell": {"a": 6.665, "c": 9.842}, "sites": [["Ba", "2a", 0, 0, 0], ["Ti", "2c", "1/3", "2/3", 0], ["Si", "6k", 0.4466, 0.0437, 0.25], ["O", "6k", 0.4101, 0.2725, 0.25], ["O", "12l", 0.0976, 0.4192, 0.1125]], "relaxed_in": "rev-vdW-DF2", "starting_structure": "a measured one from the Crystallography Open Database"}, "notes_on_the_results": {"notes": ["Elastic constants in GPa (atoms relaxed under strains of about 1%, x along a and y in the plane of a and b): C₁₁ = 184, C₁₂ = 65.7, C₁₃ = 80.6, C₃₃ = 210, C₄₄ = 54.7.", "A polycrystal, by Hill's mean: bulk modulus 114 GPa, shear modulus 57.1 GPa, Young's modulus 147 GPa, Poisson's ratio 0.29."]}, "run_times": {"this_calculation": ["The learned potential PET-OMat, finite-difference Hessian to precondition DFT's relaxation, 5 runs (28 atoms): 10 to 14 s each on 4 vCPUs (Intel Xeon), summing to 61 s.", "VASP, rev-vdW-DF2 relaxation in a fixed cell for the elastic constants, 5 runs (28 atoms, 75 k-points): from 3.7 min to 7.8 min (both of those: 3 steps) on 32 vCPUs (AMD EPYC), summing to 28 min.", "Together these used 15 vCPU-hours."]}}